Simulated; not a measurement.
{"material": "amorphous SiO₂/largely crystalline HfO₂ with an oxide layer of 50% Ba and 50% Mg", "family": "dipole layers between amorphous silica and largely crystalline hafnia", "design": {"dopant": "Ba", "codopant": "Mg", "share": 50}, "added_cations_1e14_per_cm2": {"Ba": 3.63, "Mg": 3.63}, "method": "Learned potentials made this structure. NEP89 quenched the two films, and PET-MAD relaxed them, and then, with every mass set to 25 u, melted the middle of the stack at 5000 K, held it at 3200 K for 4.5 ps, cooled it to 1400 K in 9 ps and then to 100 K, and relaxed it. r²SCAN in our DFT code at 500 eV (PAW, Γ point, dipole correction) then relaxed it for up to 12 steps, towards 0.12 eV/Å. Atoms tagged 0 stayed where the potentials put them, and those tagged 2 moved as one body. The undoped stacks' and crystalline oxides' values were calculated beforehand in our DFT code, with the same PAW files. A threshold shift is the vacuum step of a blank, which is the same stack with a layer of HfO₂, less this stack's.", "check_against_measurements": {"summary": "This method missed its check against measured shifts twice. At first, against the stack with no layer, only three of La, Al, Y, Mg and Sc had the right sign, where four were asked. The blank was brought in after that, and Ti, Ta, Sr and three lanthanides were tried, the last with Y standing in for them in the melt. Differences between layers were then 0.32 V off (root mean square), where 0.25 was allowed and predicting no change gives 0.44. Against the blank, ten of the 11 shifts were too negative, and two of the three measured as positive weren't reproduced. The most negative shift was about twice the largest reported for it, and for the four new elements with negative measured shifts, differences were no better than predicting none. So the check supports a large change's direction, and not its size. Most measured doses are unknown, and two values are inferred from abstracts. The other elements, and the gap, thickness and energy, are unchecked.", "properties": {"threshold shift": {"bar": "missed, with differences between layers 0.32 V off, where 0.25 was allowed and predicting no change gives 0.44, and two of three measured positive shifts not reproduced", "least_change_taken_as_resolved": "0.75 V"}}}, "limits": "There is no silicon channel, gate metal or fixed charge, and the layer was put at the interface by hand. The potentials have no explicit long-range electrostatics. PET-MAD's energies favour large dipoles more than r²SCAN's do, so it probably exaggerates differences between layers. The slab's free faces can set its gap. The melt's height is fixed by an assumed volume for each oxide, which the added thickness mostly repeats.", "zero_of_the_shifts": "The blank only adds HfO₂ to HfO₂, which should shift nothing, yet its vacuum step lies 0.26 ± 0.05 V from that of the stack with no layer, for an unknown cause. So the zero of these shifts is unsure by about that much, and those from the blank were mostly more negative than the measured ones.", "cells": 128, "threshold_shift_V": {"mean": -0.983, "standard_error": 0.074}, "added_thickness_angstrom": {"mean": 2.297, "standard_error": 0.023}, "slab_gap_r2SCAN_plus_HSE06_opening_eV": {"mean": 4.82, "standard_error": 0.039}, "energy_per_cation_from_crystalline_oxide_eV": {"mean": -0.79, "standard_error": 0.028}, "single_cells_shifts_V": [-0.08, -0.15, -0.76, -2.11, -0.56, -0.51, -1.12, -1.17, -0.12, -2.0, -1.78, -0.38, -1.8, -0.45, -0.79, -0.86, -3.61, -1.34, -0.06, -1.22, -1.2, -0.98, -0.96, -0.24, -1.12, 0.02, -2.04, -0.61, -1.25, -1.11, -0.47, -2.15, -2.65, 0.5, 1.02, -3.21, -1.37, -1.61, -1.36, -1.84, -0.59, -0.47, -1.65, -2.25, -0.71, -0.43, 0.24, -0.05, -0.3, 0.25, -0.82, -1.63, -0.87, 0.16, 0.02, -0.24, -0.05, 0.1, -0.83, -1.57, -2.54, -1.88, -0.61, -1.1, -1.16, -0.28, 0.69, -1.28, -1.25, -2.18, -1.23, 0.13, -0.59, -1.75, -0.53, -1.37, -0.87, -0.41, -2.24, -1.52, -1.23, -0.51, -2.42, -0.62, -2.14, -0.76, -1.46, -0.75, -0.53, -1.52, -1.71, -0.23, -0.28, -0.21, -2.36, -1.68, -2.15, -0.0, -2.27, -1.38, -1.54, -1.4, 0.75, -1.53, -0.59, -1.58, -1.03, -1.6, -0.9, -1.74, -1.63, -2.15, -0.37, -1.32, -0.03, -0.5, 0.1, -1.44, -0.33, -1.34, -0.61, 0.05, -0.91, -1.89, -0.63, 0.05, -0.51, 0.24], "report": "Means over 128 cells, each ± its standard error. Of its oxygens, 58% also bind Si and 52% Hf. Its depths have a standard deviation of 2.0 Å.\nMg: effective coordination number 4.2, with Mg–O bonds of 2.01 Å. Of its oxygens, 52% also bind Si and 56% Hf. Its depths have a standard deviation of 2.4 Å.\nAgainst the stack with no layer, Si–O–Si bridges change by −2.1 ± 0.2 a cell, and oxygens on just one Si by +4.4 ± 0.3. Against the blank, whose HfO₂ itself opens about two bridges, they change by −0.1 ± 0.2 and +0.3 ± 0.3.\nThickness added to the stack with no layer: +2.30 ± 0.02 Å. The melt was held 2.34 Å taller, by an assumed 32.2 Å³ for each added cation with its oxygen, so this thickness mostly repeats an input.\nGap of the whole slab: 4.82 ± 0.04 eV, against 5.09 in the blank. It is r²SCAN's mean of 3.81 eV, plus the 1.01 eV that HSE06 adds in 4 of the cells.\nIn r²SCAN the highest filled state lies 94% on O, with 24% in the two unmelted outer layers. In r²SCAN the lowest empty state lies 53% on O, 28% on Hf, 10% on Si, 6% on Ba, with 53% in the two unmelted outer layers. A state's shares are as our DFT code divides it among the atoms, and another division would give other shares.\nEnergy to take in a cation from BaO (space group 225, relaxed in r²SCAN in VASP) and MgO (space group 225, relaxed in r²SCAN in VASP): −0.79 ± 0.03 eV. It includes what the fast quench leaves in the glass.\nr²SCAN's root mean square force on the melted atoms was 0.23 eV/Å before it relaxed them. The largest force left in a cell has a median of 0.10 eV/Å, and is at most 2.74.", "run_times": ["melt and quench of 2 cells with the learned potential PET-MAD, 64 runs (160 atoms): 2,010 to 4,848 s each on 4 vCPUs (AMD EPYC, Intel Xeon).", "r²SCAN relaxation in our DFT code, 128 runs (160 atoms): 110 to 1,041 s each on 16 vCPUs (AMD EPYC, Intel Xeon).", "HSE06 single point in our DFT code, 4 runs (160 atoms): 398 to 559 s each on 16 vCPUs (AMD EPYC)."]}